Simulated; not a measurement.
{"formula": "Y2SnSe4", "space_group": "C2/m", "property": "effective masses", "method": {"name": "r²SCAN+rVV10 without spin–orbit coupling or phonons, as the bare bands' conductivity masses, averaged over each edge's carriers at 300 K", "program": "The DFT code and BoltzTraP2 26.3.1", "known_error": "In our tests against HSE06 with spin–orbit coupling, r²SCAN's mean masses were 8% off for the electrons of 12 semiconductors and 13% off for the holes of nine, which were mostly too light."}, "notes": ["A carrier's mass is the harmonic mean over directions.", "The distance to the next band is the least at one k-point, among the states within 0.1 eV of the edge.", "Spin–orbit coupling on its heavy atoms can change the masses markedly.", "Coordinates of k are in the reciprocal axes of the conventional cell."], "caution": "The crystal's structure or ground state is in some doubt; see the notes after the results.", "values": {"electron_mass_mₑ": 0.5, "electron_masses_by_direction_mₑ": {"at 13° from the normal to the bc plane": 0.4, "along b": 0.48, "at 13° from c": 0.7}, "electron_density_of_states_mass_mₑ": 1.4, "effective_density_of_conduction_states_at_300_K_per_cm3": 4.1e+19, "conduction_bottom_at": "Γ", "distance_to_the_next_conduction_band_eV": 0.54, "hole_mass_mₑ": 0.59, "hole_masses_by_direction_mₑ": {"at 4° from the normal to the bc plane": 0.37, "at 4° from c": 0.77, "along b": 0.92}, "hole_density_of_states_mass_mₑ": 0.68, "effective_density_of_valence_states_at_300_K_per_cm3": 1.4e+19, "valence_top_at": "zone-boundary point k = (1, 0, 0)", "distance_to_the_next_valence_band_eV": 1.05}, "structure": {"cell": {"a": 15.382, "b": 4.127, "c": 7.139, "beta": 115.51}, "sites": [["Y", "4i", 0.2691, 0, 0.2793], ["Sn", "2a", 0, 0, 0], ["Se", "4i", 0.1291, 0, 0.4522], ["Se", "4i", 0.3577, 0, 0.0036]], "relaxed_in": "r²SCAN+rVV10", "starting_structure": "a calculated one from the Alexandria database"}, "ground_state": {"method": "r²SCAN+rVV10", "program": "dft", "energy_above_hull_meV_per_atom": 70, "magnetic_order": "none"}, "notes_on_the_results": {"notes": ["The remaining notes are on the crystal's structure and ground state.", "At its size, the gap in r²SCAN+rVV10 is typically 20 to 40% too narrow, by our tests, and can be under half the real one."]}, "run_times": {"this_property": ["r²SCAN+rVV10 single point with band energies, 5 runs (7 atoms, 135 k-points): from 7 s (bands at 72 k-points) to 13 s (bands at 320 k-points) on 16 vCPUs (AMD EPYC), summing to 55 s.", "BoltzTraP2, band interpolation and Boltzmann transport (7 atoms, 2 bands, 591 irreducible k-points): 4 s on 4 vCPUs (AMD EPYC).", "Together these used 15 vCPU-minutes."]}}